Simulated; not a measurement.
{"formula": "CsCdRhBr6", "space_group": "P312", "property": "electric field gradients and quadrupole couplings", "method": {"name": "r²SCAN+rVV10", "program": "dft", "known_error": "In our tests on 74 crystals, 83 quadrupole couplings of various elements lay typically 10% from the measured ones, and within 25% four times in five, though small ones can be far off."}, "notes": ["The gradients are for atoms at rest. Vzz is the tensor's principal value of largest size. A coupling is the size of eQVzz/h, for the isotope's tabulated quadrupole moment Q (Stone, IAEA, INDC(NDS)-0833, 2021).", "The remaining notes are on the crystal's structure and ground state.", "In our tests on compounds of Rh, Ir, Pd, Pt or Au with oxygen or a halogen, the gap in r²SCAN+rVV10 was typically 30 to 50% narrower than HSE06's, which may itself be too wide."], "values": {"sites": {"Cs": {"Vzz_1e21_V_per_m2": -6.94, "asymmetry": 0.0, "isotope": "133Cs", "quadrupole_coupling_size_MHz": 0.576, "highest_NQR_line_MHz": 0.123}, "Cd": {"Vzz_1e21_V_per_m2": 2.52, "asymmetry": 0.0}, "Rh": {"Vzz_1e21_V_per_m2": 0.96, "asymmetry": 0.0}, "Br": {"Vzz_1e21_V_per_m2": 34.9, "asymmetry": 0.73, "Vzz_axis": "towards a neighbouring Rh", "isotope": "79Br", "quadrupole_coupling_size_MHz": 261, "highest_NQR_line_MHz": 141}}}, "structure": {"cell": {"a": 6.788, "c": 8.079}, "sites": [["Cs", "1a", 0, 0, 0], ["Cd", "1d", "1/3", "2/3", 0.5], ["Rh", "1f", "2/3", "1/3", 0.5], ["Br", "6l", 0.3749, 0.0304, 0.6811]], "relaxed_in": "r²SCAN+rVV10", "starting_structure": "a calculated one from the Alexandria database"}, "ground_state": {"method": "r²SCAN+rVV10", "program": "dft", "energy_above_hull_meV_per_atom": 64, "magnetic_order": "none"}, "notes_on_the_results": {"notes": ["By Löwdin's projections, Br's p orbital along the axis of Vzz holds 1.59 electrons, and the two across it 1.91 each on average. These counts move charge from anions to cations, so they compare only between sites with like neighbours, and to about 0.03 electron. In our tests such counts followed large changes of a gradient, but not always those of about 10%."]}, "run_times": {"this_property": ["r²SCAN+rVV10 single point with electric field gradients (9 atoms, 150 k-points): 34 s on 4 vCPUs (Intel Xeon).", "r²SCAN+rVV10 single point (9 atoms, 150 k-points): 39 s on 4 vCPUs (Intel Xeon).", "Together these used 4.9 vCPU-minutes."]}}